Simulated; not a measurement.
{"formula": "LaIrIn2Te", "space_group": "P4/mmm", "property": "plasma frequency and Fermi velocity", "method": {"name": "r²SCAN+rVV10", "program": "The DFT code and BoltzTraP2 26.3.1", "known_error": "In our tests on 28 metals, its plasma frequencies missed the measured ones by 13% in the median and were mostly too high, most of all in the magnets Fe and FeSn, at 1.7 and 2.6 times the measured."}, "notes": ["BoltzTraP2 interpolated the bands from 147 irreducible k-points. The sums over the Fermi surface are at 300 K, without spin–orbit coupling. The plasma frequency is Drude's, unscreened. All electrons are taken to have one mean free path λ, which isn't calculated. Correlations that make electrons heavier are left out."], "structure": {"cell": {"a": 5.135, "c": 5.441}, "sites": [["La", "1a", 0, 0, 0], ["Ir", "1b", 0, 0, 0.5], ["In", "2e", 0, 0.5, 0.5], ["Te", "1c", 0.5, 0.5, 0]], "relaxed_in": "r²SCAN+rVV10", "starting_structure": "a calculated one from the Alexandria database"}, "values": {"plasma_frequency_eV": 2.62, "rms_fermi_velocity_1e5_m_per_s": 6.31, "resistivity_times_mean_free_path_1e-16_ohm_m2": 46.9, "lowest_plasma_frequency_eV": 2.31, "highest_plasma_frequency_eV": 2.77, "resistivity_times_mean_free_path_along_best_axis_1e-16_ohm_m2": 43.3, "resistivity_times_mean_free_path_along_worst_axis_1e-16_ohm_m2": 56.1}, "ground_state": {"method": "r²SCAN+rVV10", "program": "dft", "energy_above_hull_meV_per_atom": 95, "magnetic_order": "none"}, "notes_on_the_results": {"notes": ["The plasma frequency is 2.77 eV in the ab plane and 2.31 along c, with a root mean square of 2.62. On their own k-mesh, these sums have 0.19 states per eV and atom at the Fermi level.", "The resistivity times λ is 43.3 × 10⁻¹⁶ Ω m² in the ab plane and 56.1 along c, with a harmonic mean of 46.9."]}, "run_times": {"this_property": ["r²SCAN+rVV10 single point with band energies, 2 runs (5 atoms, 320 k-points): 12 s (bands at 60 k-points) and 13 s (bands at 147 k-points) on 4 vCPUs (AMD EPYC).", "r²SCAN+rVV10 single point with band energies (5 atoms, 320 k-points, bands at 320 k-points): 10 s on 16 vCPUs (AMD EPYC).", "BoltzTraP2, band interpolation and Boltzmann transport, 2 runs (5 atoms, 4 bands): 6 s (60 irreducible k-points) and 6 s (147 irreducible k-points) on 4 vCPUs (AMD EPYC).", "Together these used 5.1 vCPU-minutes."]}}